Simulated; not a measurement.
{"formula": "Na3Ag2HP4O14", "space_group": "P-1", "property": "Bader charges", "method": {"name": "r²SCAN, with Bader's analysis of the density", "program": "our DFT code", "known_error": "In our tests on over 100 crystals, our DFT code's and VASP's mean charges of an element differed by 0.01 e in the median, and by about 0.3 e at most, in perchlorates, where our DFT code's match a calculation with all the electrons."}, "notes": ["Sites are numbered by element in the order of the structure's list, and are given only where an element's atoms differ by 0.05 e or more.", "A Bader charge is not an oxidation state: in a salt it's usually smaller, and in an alloy it also counts how the atoms share the space.", "Our own script averages the atoms' charges, and gives any maximum of the density on a bond between two like atoms of a non-metal or metalloid to those atoms.", "The remaining notes are on the crystal's structure and ground state.", "r²SCAN can choose the wrong magnetic order, or give one to a crystal that really has none."], "caution": "The crystal's structure or ground state is in some doubt; see the notes after the results.", "values": {"mean_charges_e": {"Na": 0.9, "Ag": 1.11, "H": 0.67, "P": 3.86, "O": -1.5}, "charges_of_unlike_sites_e": {"O1": -1.56, "O2": -1.62, "O3": -1.44, "O4": -1.49, "O5": -1.51, "O6": -1.47, "O7": -1.44}, "mean_basin_volumes_Å3": {"Na": 8.7, "Ag": 17.3, "H": 1.1, "P": 2.9, "O": 16.4}}, "structure": {"cell": {"a": 5.269, "b": 5.324, "c": 12.977, "alpha": 94.72, "beta": 97.23, "gamma": 119.26}, "sites": [["Na", "1a", 0, 0, 0], ["Na", "2i", 0.3413, 0.1805, 0.5315], ["Ag", "2i", 0.2613, 0.052, 0.2676], ["H", "1c", 0, 0.5, 0], ["P", "2i", 0.0567, 0.5639, 0.6427], ["P", "2i", 0.2567, 0.5718, 0.8635], ["O", "2i", 0.021, 0.2284, 0.4044], ["O", "2i", 0.0976, 0.6537, 0.7686], ["O", "2i", 0.1201, 0.2411, 0.846], ["O", "2i", 0.1922, 0.7572, 0.3858], ["O", "2i", 0.1885, 0.6828, 0.9623], ["O", "2i", 0.3553, 0.6016, 0.6235], ["O", "2i", 0.4135, 0.2721, 0.1375]], "relaxed_in": "r²SCAN", "starting_structure": "a calculated one from the Open Quantum Materials Database"}, "ground_state": {"method": "r²SCAN", "program": "our DFT code", "energy_above_hull_meV_per_atom": 12, "magnetic_order": "antiferromagnetic"}, "notes_on_the_results": {"notes": ["The basins leave out 2% of the cell, where the density is under 0.001 electrons per bohr³.", "The remaining notes are on the crystal's structure and ground state.", "Without a U, the gap in r²SCAN of a compound with moments on an open d shell can be several times too narrow."]}, "run_times": {"this_property": ["Our DFT code, r²SCAN single point with Bader charges (48 atoms, 84 k-points, spin-polarised): 3.2 min on 16 vCPUs (Intel Xeon)."]}}